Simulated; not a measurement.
{"step": "W(C2H5)F5* → W(C2H4)F5* + H*", "face": "W(110)", "about": "Part of a network of reactions for the thermal atomic layer deposition of W on itself. The slab was cut from the crystal at rev-vdW-DF2's lattice (a = 3.172 Å), and is 6.7 Å thick, with its lowest 50% of atoms held. In rev-vdW-DF2's tests of this slab with Cl, CO and an adatom, a finer k-mesh than the energies' moved an energy of adsorption by up to 0.04 eV (2.1%), a wider cell (where the site was the same) by 0.010 eV (0.5%), and more held layers by 0.02 eV (0.8%), where the percentages are of those energies' mean size.", "method": "Plane-wave PAW DFT in our DFT code. rev-vdW-DF2 made the structures and vibrations, from starts that learned potentials proposed, and r²SCAN+rVV10, optB88-vdW and RPBE are single points on those structures. optB88-vdW is close kin to rev-vdW-DF2, so their agreement shows little, and RPBE has no dispersion, so it binds large fragments too weakly. A star marks what is adsorbed. Each fragment is alone in its cell on a clean face, where a film that grows is crowded and rough. Energies are electronic, with no zero-point energy unless they say so. The slab is W64, with its lowest 32 atoms held, in a cell of 1.14 nm² by 25 Å, with a dipole correction. Its k-mesh is 3×3 for structures and 3×3 for energies, which are extrapolated from a Gaussian smearing of 0.2 eV. Each energy had a search for lower electronic states. rev-vdW-DF2's also tested for a magnet, and the other methods have spin only where it found one. Wavenumbers are with the slab held still, so by the reduced mass the stretch of a bond to one of its atoms is too low, by up to about half where that atom is much the lighter. Reactants and products are each at their lowest found, and apart, from runs that aren't among those timed here. Atoms count as bonded within 1.22 times the sum of their covalent radii plus 0.1 Å, and hollows of different stacking aren't told apart.", "search": "The learned potential PET-MAD began 18 scans and 40 guesses with the bonds half made, and refined the lowest, which it also tried at 24 other places. Another learned potential climbed from 32 copies of the lowest tops. DFT tried 3 of the lowest paths, and a lower one may exist. Moves between sites and conformers are taken to be faster than the step. One calculator jumped between all these structures, which is the likely cause of any warning on its trajectory's energy.", "known_errors": ["Against 15 barriers of small molecules on Ru, Rh, Ir and NiAl, derived from measurements (three are those of functionals that match molecular beams, one of them RPBE), the mean absolute error was 0.41 eV (46% of the mean size) in rev-vdW-DF2, 0.50 (55%) in r²SCAN+rVV10, 0.35 (39%) in optB88-vdW and 0.16 (18%) in RPBE. On average rev-vdW-DF2 put the 7 from the gas 0.56 eV (77%) too low, the 5 splittings on the surface 0.29 eV (31%) too low and the 3 recombinations 0.28 eV (22%) too high. In rev-vdW-DF2, 29 differences between them of over 0.2 eV (0.87 on average) were 58% off, and 86% had the right sign. So rev-vdW-DF2 missed our pass mark (0.2 eV and 25%, with differences under 50% off and 85% right in sign). RPBE met it. Trends between faces are barely tested. No measured case had a halogen, a precursor or a large ligand, or was on Mo or a silicide.", "In all 26 whole reactions that were checked against tabulated enthalpies (of metal halides, carbonyls and RuO₄), all four methods put the way from the gaseous precursor to the film too far uphill, by a mean 1.6 to 1.9 eV a molecule (47% to 57% of the mean size). Their spread doesn't show this error, and how it's shared among the steps is unknown.", "A random 162 steps were searched again on PET-MAD alone, about three times as hard and from another seed. In rev-vdW-DF2 its top was over 0.1 eV lower (about 14% of a typical barrier) in 24, and that much higher in 11. Only 10 of the lower ones were converged saddles that lead to the products, and those were at most 0.5 eV lower.", "As a test of the program alone, VASP made r²SCAN+rVV10 single points on the same structures for 1099 steps of smaller fragments without spin. Its barriers differed from our DFT code's by a mean 0.004 eV (0.6% of their mean size), and by at most 0.03."], "outcome": "On the lowest proposed path DFT couldn't converge this step's saddle, so the barrier is only an estimate, which may be too high or too low. The top is no stationary point: DFT relaxed it with its reacting coordinates held where PET-MAD's path was highest, and with springs on any other bond within the adsorbate that was about to part. ", "in_rev-vdW-DF2": {"apart": {"W(C2H4)F5*": "W to 4 W; C to 2 W; H to 1 W (×2); C to 3 W; F to 1 W (×3)", "H*": "H to 3 W"}, "at_the_top": {"bonds_to_the_slab_Å": {"W1–W(s)": [2.58, 2.96, 3.08, 3.15], "C5–W(s)": [2.38], "H8–W(s)": [1.82], "F10–W(s)": [2.17, 2.33], "F11–W(s)": [2.1], "F12–W(s)": [2.13], "F13–W(s)": [2.17]}, "own_bonds_Å": {"W1–C2": 2.2, "C2–C5": 1.5, "W1–F9": 1.94, "W1–F10": 2.42, "W1–F11": 2.07, "W1–F12": 2.04, "W1–F13": 2.05}, "bader_charge_e": -1.96, "bader_charges_e": {"W1": 1.91, "C2": -0.23, "C5": -0.23, "F9": -0.62, "F10": -0.71, "F11": -0.68, "F12": -0.67, "F13": -0.68}, "work_function_eV": {"clean": 5.02, "with_it": 5.41}, "d_band_centre_of_the_bonded_atoms_when_clean_eV": 0.0, "largest_move_of_a_slab_atom_Å": 0.12, "wavenumbers_cm-1": "1038i 18 65 74 120 132 151 164 181 185 221 247 279 285 310 314 335 369 381 410 432 444 458 472 560 657 711 915 1022 1047 1130 1188 1347 1365 1684 2830 2918 2957 2979"}}, "notes": ["W(C2H5)F5* has no energy, as it relaxed to W(C2H5)F4* + F*."], "doubts": ["Some of these results are doubtful; see the notes after them."], "notes_on_the_results": {"doubts": ["W(C2H4)F5* is 0.19 eV higher in rev-vdW-DF2 in the lowest pose found with no bond past the usual limit."]}, "run_times": ["a search for a fragment's poses with the learned potential PET-MAD (77 atoms): 939 s on 16 vCPUs (Intel Xeon).", "a search for a step's saddles with the learned potential PET-MAD (77 atoms): 1,958 s on 16 vCPUs (Intel Xeon).", "rev-vdW-DF2 search for a saddle and its ends in our DFT code, with the learned potential PET-MAD choosing the steps (77 atoms): 3,191 s on 16 vCPUs (AMD EPYC).", "rev-vdW-DF2 relaxation of a slab in our DFT code (64 atoms): 78 s on 16 vCPUs (Intel Xeon).", "rev-vdW-DF2 single point on a slab in our DFT code, with a search for lower electronic states, 3 runs (64 to 77 atoms): 122 to 1,740 s each on 16 vCPUs (AMD EPYC, Intel Xeon).", "r²SCAN+rVV10 single point on a slab in our DFT code, with a search for lower electronic states, 2 runs (64 to 77 atoms): 151 to 304 s each on 16 vCPUs (AMD EPYC).", "optB88-vdW single point on a slab in our DFT code, with a search for lower electronic states, 2 runs (64 to 77 atoms): 45 to 65 s each on 16 vCPUs (AMD EPYC).", "RPBE single point on a slab in our DFT code, with a search for lower electronic states, 2 runs (64 to 77 atoms): 29 to 59 s each on 16 vCPUs (AMD EPYC).", "searches for saddles and their ends with a learned potential, and not DFT (77 atoms): 41 s on one shared H100.", "rev-vdW-DF2 force constants of an adsorbate by finite differences in our DFT code, 3 runs (77 atoms): 1,502 to 2,319 s each on 16 vCPUs (Intel Xeon)."]}